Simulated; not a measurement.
{"formula": "C4H20MnN4O18V6", "space_group": "P-1", "property": "Bader charges", "method": {"name": "r²SCAN+U+rVV10 (U = 1.7 eV on Mn and 1 eV on V), with Bader's analysis of the density", "program": "our DFT code", "known_error": "In our tests on over 100 crystals, our DFT code's and VASP's mean charges of an element differed by 0.01 e in the median, and by about 0.3 e at most, in perchlorates, where our DFT code's match a calculation with all the electrons."}, "notes": ["Sites are numbered by element in the order of the structure's list, and are given only where an element's atoms differ by 0.05 e or more.", "A Bader charge is not an oxidation state: in a salt it's usually smaller, and in an alloy it also counts how the atoms share the space.", "Our own script averages the atoms' charges, and gives any maximum of the density on a bond between two like atoms of a non-metal or metalloid to those atoms.", "The remaining notes are on the crystal's structure and ground state.", "In our tests on oxides, the gap in r²SCAN with a U missed measured ones by 0.5 eV on average, and was about as often too wide as too narrow.", "r²SCAN+U+rVV10 can choose the wrong magnetic order, or give one to a crystal that really has none."], "caution": "The crystal's structure or ground state is in some doubt; see the notes after the results.", "values": {"mean_charges_e": {"N": -1.16, "H": 0.34, "Mn": 1.68, "V": 2.27, "C": 0.3, "O": -1.03}, "charges_of_unlike_sites_e": {"H1": 0.49, "H2": 0.52, "H3": 0.51, "H4": 0.49, "H5": 0.1, "H6": 0.52, "H7": 0.49, "H8": 0.08, "H9": 0.1, "H10": 0.07, "O1": -1.11, "O2": -0.9, "O3": -1.05, "O4": -1.07, "O5": -0.96, "O6": -1.11, "O7": -1.02, "O8": -1.1, "O9": -0.99}, "mean_basin_volumes_Å3": {"N": 11.7, "H": 3.6, "Mn": 9.7, "V": 7.7, "C": 7.7, "O": 16.9}}, "structure": {"cell": {"a": 8.007, "b": 8.363, "c": 8.714, "alpha": 77.78, "beta": 63.49, "gamma": 83.6}, "sites": [["N", "2i", 0.28, 0.6671, 0.2088], ["N", "2i", 0.3181, 0.3639, 0.8226], ["H", "2i", 0.1595, 0.7164, 0.2015], ["H", "2i", 0.2346, 0.2843, 0.9362], ["H", "2i", 0.245, 0.5737, 0.3166], ["H", "2i", 0.234, 0.4128, 0.7629], ["H", "2i", 0.2878, 0.8765, 0.3016], ["H", "2i", 0.3558, 0.6175, 0.0972], ["H", "2i", 0.3598, 0.4588, 0.8557], ["H", "2i", 0.4261, 0.1758, 0.6787], ["H", "2i", 0.4492, 0.6393, 0.4174], ["H", "2i", 0.4596, 0.8664, 0.0875], ["Mn", "1a", 0, 0, 0], ["V", "2i", 0.0241, 0.7133, 0.7443], ["V", "2i", 0.1737, 0.2285, 0.5345], ["V", "2i", 0.4151, 0.7915, 0.7554], ["C", "2i", 0.3872, 0.7958, 0.2185], ["C", "2i", 0.4799, 0.276, 0.7042], ["O", "2i", 0.014, 0.2164, 0.4469], ["O", "2i", 0.0544, 0.4686, 0.1608], ["O", "2i", 0.0719, 0.1603, 0.7496], ["O", "2i", 0.0828, 0.1641, 0.1078], ["O", "2i", 0.2308, 0.4187, 0.5027], ["O", "2i", 0.2695, 0.7149, 0.683], ["O", "2i", 0.2856, 0.9163, 0.8908], ["O", "2i", 0.381, 0.1121, 0.4242], ["O", "2i", 0.4798, 0.6331, 0.8668]], "relaxed_in": "r²SCAN+U+rVV10 (U = 1.7 eV on Mn and 1 eV on V)", "starting_structure": "a measured one from the Crystallography Open Database"}, "ground_state": {"method": "r²SCAN+U+rVV10", "program": "our DFT code", "energy_above_hull_meV_per_atom": 110, "magnetic_order": "ferromagnetic", "kind_of_order_is_decided_in_this_method": false}, "notes_on_the_results": {"notes": ["The remaining notes are on the crystal's structure and ground state.", "The magnetic order is undecided, since the lowest states are too close to rank with confidence. The spins lie 8.0 Å or more apart and hardly couple, so they would be paramagnetic at all but the lowest temperatures."]}, "run_times": {"this_property": ["Our DFT code, r²SCAN+U+rVV10 single point with Bader charges (53 atoms, 100 k-points, spin-polarised): 2.3 min on 16 vCPUs (AMD EPYC)."]}}